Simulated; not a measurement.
{"formula": "La2O3", "space_group": "P-3m1", "property": "relaxed structure and ground state", "method": {"name": "vdW-DF-cx", "program": "VASP 6.6.1", "in_general": "The crystal is relaxed with density functional theory in VASP, a plane-wave PAW code, using vdW-DF-cx, a nonlocal van der Waals functional, with spin. DFT starts from a learned potential's guess (PET-MAD or PET-OMat) where that lies near the starting structure, and from the starting structure too where the guess goes far. A few collinear magnetic orders are tried wherever a moment survives, and the relaxation keeps the starting symmetry unless such an order lowers it. All this is at 0 K, for perfectly ordered crystals, without zero-point energy, spin–orbit coupling or a Hubbard U. VASP gives the energies, forces and stresses, and our own optimiser moves the atoms and the cell, with the stress corrected for the finite cutoff."}, "structure": {"cell": {"a": 3.916, "c": 6.034}, "sites": [["La", "2d", "1/3", "2/3", 0.2447], ["O", "1a", 0, 0, 0], ["O", "2d", "1/3", "2/3", 0.6463]], "relaxed_in": "vdW-DF-cx", "starting_structure": "a calculated one from the Materials Project", "before_relaxation": {"space_group": "P-3m1", "cell": {"a": 3.931, "c": 6.112}, "sites": [["La", "2d", "1/3", "2/3", 0.2462], ["O", "1a", 0, 0, 0], ["O", "2d", "1/3", "2/3", 0.6459]]}}, "values": {"volume_Å3_per_atom": 16.03, "density_g_per_cm3": 6.75, "formation_energy_eV_per_atom": -3.542, "band_gap_eV": 3.8, "least_direct_gap_eV": 3.9, "magnetic_order": "none"}, "notes_on_the_results": {"notes": ["Relaxed La₂O₃: space group P-3m1, 5 atoms in the primitive cell, 16.03 Å³ per atom, 6.75 g/cm³", "Neighbours: La has 7 O (3 at 2.35, 1 at 2.42 and 3 at 2.70 Å) [1 more O at 3.61 Å]. O1 has 6 La at 2.70 Å. O2 has 4 La (3 at 2.35 and 1 at 2.42 Å). The shortest La–La distance is 3.72 Å.", "Formation energy: −3.542 eV per atom, from double hcp La (space group P6_3/mmc) and O₂ molecules.", "Magnetism: no moments survive from a start with parallel spins.", "Band gap (vdW-DF-cx): 3.80 eV, indirect, from L to K. The least direct gap is 3.90 eV, at K."]}, "run_times": {"this_calculation": ["VASP, vdW-DF-cx single point, 2 runs (5 atoms): 49 s (288 k-points) and 55 s (75 k-points, spin-polarised, light settings) on 16 vCPUs (AMD EPYC).", "The learned potential PET-OMat, finite-difference Hessian to precondition DFT's relaxation (5 atoms): 8 s on 4 vCPUs (AMD EPYC).", "VASP, vdW-DF-cx relaxation (5 atoms, 75 k-points, 3 steps): 93 s on 16 vCPUs (AMD EPYC).", "VASP, vdW-DF-cx single point with band energies (5 atoms, 144 k-points, bands at 198 k-points): 1.8 min on 16 vCPUs (AMD EPYC).", "Together these used 82 vCPU-minutes."]}}